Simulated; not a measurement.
{"formula": "KYbSiS4", "space_group": "P2_1", "property": "relaxed structure and ground state", "method": {"name": "LDA", "program": "dft", "in_general": "The crystal is relaxed with density functional theory in a plane-wave PAW code, using LDA, the local density approximation, with spin. DFT starts from a learned potential's guess (PET-MAD or PET-OMat) where that lies near the starting structure, and from the starting structure too where the guess goes far. A few collinear magnetic orders are tried wherever a moment survives, and the relaxation keeps the starting symmetry unless such an order lowers it. All this is at 0 K, for perfectly ordered crystals, without zero-point energy, spin–orbit coupling, a Hubbard U or long-range dispersion forces.", "caveats": ["The ground state's runs didn't search the filling of the open d or f shell, so a state of lower energy, perhaps with a gap, may have been missed.", "Its PAW files were made for PBE, and in tests two programs' LDA formation energies typically differed by 0.01 eV per atom, and by 0.02 in oxides."]}, "notes": ["Yb's 4f electrons are in the valence. Functionals often place such levels poorly, and we haven't tested LDA on them."], "values": {"volume_Å3_per_atom": 22.2, "density_g_per_cm3": 3.94, "formation_energy_eV_per_atom": -1.318, "band_gap_eV": 0.0, "magnetic_order": "antiferromagnetic", "net_spin_moment_μB_per_formula_unit": 0.0, "largest_atomic_spin_moment_μB": 0.43}, "structure": {"cell": {"a": 6.325, "b": 6.122, "c": 8.436, "beta": 107.92}, "sites": [["K", "2a", 0.2289, 0, 0.4371], ["Yb", "2a", 0.2684, 0.9735, 0.9466], ["Si", "2a", 0.2721, 0.5076, 0.1786], ["S", "2a", 0.0779, 0.5485, 0.9285], ["S", "2a", 0.0795, 0.5099, 0.3388], ["S", "2a", 0.4759, 0.2515, 0.7739], ["S", "2a", 0.4912, 0.235, 0.2146]], "relaxed_in": "LDA", "starting_structure": "a measured one from the Crystallography Open Database", "before_relaxation": {"space_group": "P2_1", "cell": {"a": 6.316, "b": 6.557, "c": 8.571, "beta": 108.09}, "sites": [["K", "2a", 0.2301, 0, 0.4358], ["Yb", "2a", 0.2693, 0.9786, 0.9505], ["Si", "2a", 0.2821, 0.5157, 0.174], ["S", "2a", 0.0746, 0.5715, 0.931], ["S", "2a", 0.0833, 0.5148, 0.3298], ["S", "2a", 0.4751, 0.2507, 0.7815], ["S", "2a", 0.4825, 0.2515, 0.2002]]}}, "measured": ["Measured at 298 K: a = 6.316 Å, b = 6.557 Å, c = 8.571 Å and β = 108.09° (Zeitschrift für Kristallographie - New Crystal Structures 220, 293, 2005; COD 8102900). The relaxed volume is 7.9% smaller. In the measured cell, the relaxed fractional coordinates put every atom within 0.14 Å of its measured place."], "notes_on_the_results": {"notes": ["Relaxed KYbSiS₄: space group P2_1, 14 atoms in the primitive cell, 22.20 Å³ per atom, 3.94 g/cm³", "Neighbours: K has 8 S at 3.11 to 3.35 Å. Yb has 7 S at 2.73 to 2.85 Å [1 more S at 3.71 Å]. Si has 4 S (1 at 2.08, 1 at 2.10 and 2 at 2.13 Å) [SiS₄ tetrahedron, angles 96 to 115°]. S1 has 1 Si at 2.10 Å, 2 Yb at 2.75 and 2.85 Å and 1 K at 3.11 Å. S2 has 1 Si at 2.08 Å, 1 Yb at 2.73 Å and 3 K (1 at 3.11, 1 at 3.18 and 1 at 3.29 Å). S3 and S4 have 1 Si at 2.13 Å, 2 Yb at 2.75 to 2.81 Å and 2 K at 3.19 to 3.35 Å. The shortest Yb–Si distance is 3.26 Å and K–Si 3.77 Å.", "DFT ends in this structure both from the starting structure and from a learned potential's guess.", "Formation energy: −1.318 eV per atom, from bcc K (space group Im-3m), fcc Yb (space group Fm-3m), Si (space group Fd-3m) and orthorhombic S₈ (space group Fddd).", "Magnetism: undecided, since the lowest states are too close to rank with confidence. One has a net moment of 0.5 μB per formula unit, and the results here are for another, which is antiferromagnetic, with no net moment. Spins are opposed in half of the Yb–Yb pairs at 4.14 Å and in half at 4.86 Å. The spins form (010) layers 3.1 Å apart, two up and two down. The moments within atomic spheres, whose radii are about 0.4 of each atom's shortest bond and so grow with it, are Yb ±0.43 μB. DFT often gives a metal weak moments that the real one lacks, so these may not be real.", "This is the lowest state found from 11 collinear starts. On the structure relaxed from parallel spins, rougher runs with fewer k-points give the states these energies in meV per Yb, by the share of Yb–Yb pairs that are opposed: this order (half at 4.14 Å, none at 6.32 Å and half at 7.87 Å), −3.9; all at 4.14 Å, all at 6.32 Å and none at 7.87 Å, −3.4; half at 4.14 Å, all at 6.32 Å and half at 7.87 Å, −2.7; all at 4.14 Å, none at 6.32 Å and all at 7.87 Å, −1.8; parallel, 0. With the full k-points, and relaxed only where that promised a gain, this state lies 3.8 meV per Yb below parallel spins. This order promised next to none, so its structure is the one to which the parallel start relaxed. The list leaves out further states, from −0.9 up.", "Band gap (LDA): none, so it is a metal. The density of states at the Fermi level, averaged over about 0.1 eV, is 1.32 per eV per atom."]}, "run_times": {"this_calculation": ["LDA single point, 4 runs (14 atoms): from 19 s (96 k-points, light settings) to 72 s (96 k-points, spin-polarised, light settings) on 4 vCPUs (AMD EPYC), summing to 2.7 min.", "LDA single point, 14 runs (spin-polarised): from 22 s (14 atoms, 96 k-points, light settings) to 3.7 min (28 atoms, 140 k-points) on 16 vCPUs, summing to 15 min.", "LDA relaxation, 5 runs (14 atoms, spin-polarised): from 57 s (54 k-points, 3 steps) to 6.4 min (120 k-points, 18 steps) on 16 vCPUs, summing to 14 min.", "LDA single point with band energies (28 atoms, 140 k-points, bands at 208 k-points, spin-polarised): 6.5 min on 16 vCPUs (AMD EPYC).", "Together these used 9.9 vCPU-hours."]}}